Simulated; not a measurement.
{"material": "amorphous B₀.₇Hf₀.₃O₁N₀.₄₃ on monolayer MoS₂", "family": "amorphous insulators on monolayer channels", "design": {"channel": "MoS2", "host": "B", "guest": "Hf", "share": 0.3, "nitrogen": 0.3}, "what": "one periodic stack of amorphous B₀.₇Hf₀.₃O₁N₀.₄₃ and monolayer MoS₂, with two interfaces", "formula": "Hf17Mo12B39H8N25O59S24", "method": "A stack is periodic, with one perfect trigonal prismatic sheet of 12 formula units between the two faces of a film of the insulator. The film was melted and quenched alone by the learned potential PET-MAD, with every mass set to 25 u, and four hydrogens on each face, which extra anions balance (two H₂O in an oxide). Restraints kept it within 21 Å, the anions apart, and each hydrogen on an anion near its face. That potential, with D3's dispersion, laid the sheet on the film and set the stack's height. Then r²SCAN+rVV10 relaxed its atoms for up to about eight steps at Γ, and r²SCAN at one other k-point lined up the sheet and the film's middle by the potentials at their atoms. The insulator's edges are medians over 6 cells of the glass alone, which PET-MAD quenched and r²SCAN relaxed. They are from PBE0 with 1/ε∞ of exact exchange, in one snapshot of PET-MAD's zero-point and 300 K vibrations. The sheet is cut from the 2H crystal, as r²SCAN+rVV10 relaxes that. Its edges are the free sheet's in HSE06, each moved as spin–orbit coupling moves r²SCAN's. The code is our DFT code, but for the crystal, the spin–orbit shifts and the glass's ε∞, which are VASP's.", "check_against_measurements": {"summary": "This method failed its check, against 20 barriers for holes by photoemission on MoS₂ and WS₂ of one or more layers. A change of insulator was 1.31 eV off (root mean square), where 0.5 was allowed and predicting no change gives 1.28. The values were 1.0 eV off, and the worst, one each of TiO₂ and ZnO, 2.5 eV. Three changes of channel on silica were 0.95 eV off, against 0.57. Six conduction edges by internal photoemission were from 0.4 eV too low to 1.4 eV too high. These figures are from before hydrogen was tethered to the anions in the melt. The channel's gap, which the barrier for electrons subtracts, is unchecked, as are the density, the permittivity and the bonds.", "properties": {}}, "caveats": ["The barriers rest on the dipoles of the film's faces, which the potential and the assumed amount of hydrogen set, and the standard errors leave that out. The potential feels no long-range field, and nothing keeps a film unpolarised. So a stack's barriers are for the film's middle, between faces whose own can differ by 2 eV. An insulator that is grown on a sheet may meet it quite differently, and its screening of the sheet's gap isn't included.", "A stack has a gap if r²SCAN gives it over 0.3 eV at its one k-point. The others are averaged in, and the mean is unsound if they are the majority.", "By our own rule, a cell is partly crystallised if its cations' strongest Bragg peak is over half a perfect crystal's. Glassy ones have 0.15 to 0.4 of it, and some lie between.", "The hybrid's gaps of these glasses can miss those of real films by about 2 eV either way. Silica's is 9.9 eV against a measured 8.9 (Afanas'ev and Stesmans, 2000).", "The quick quench leaves defects in some films, such as molecules of water, or silicon with under four anions."], "this_stack": {"electron_barrier_ev": 2.312, "hole_barrier_ev": 2.027, "r2scan_gap_at_one_k_point_ev": 1.073}, "mean_of_all_stacks": {"electron_barrier_ev": 2.677, "hole_barrier_ev": 1.661, "percent_with_a_gap": 100.0}, "partly_crystallised": false, "strongest_bragg_peak_of_the_cations": 0.14, "closest_pair_across_without_hydrogen": {"atoms": "S–O", "angstrom": 3.08}, "hydrogens_on_no_anion": 0, "oxygens_with_two_or_more_hydrogens": 0, "quench_ps": 15.0, "structure_from_learned_potential": {"lattice_angstrom": [[11.0, 0.0, 0.0], [-5.5, 9.526, 0.0], [0.0, 0.0, 26.236]], "sites_fractional": [["Mo", 0.1605, 0.6523, 0.0582], ["S", 0.8264, 0.3191, 0.9997], ["S", 0.8281, 0.3204, 0.1178], ["Mo", 0.3273, 0.9856, 0.0588], ["S", 0.9931, 0.6527, 0.9994], ["S", 0.9944, 0.6524, 0.1179], ["Mo", 0.1606, 0.1529, 0.058], ["S", 0.8235, 0.8172, 0.0019], ["S", 0.827, 0.8194, 0.119], ["Mo", 0.3262, 0.4861, 0.0584], ["S", 0.9926, 0.1512, 0.9991], ["S", 0.9957, 0.1534, 0.1171], ["Mo", 0.4936, 0.8195, 0.059], ["S", 0.1605, 0.4861, 0.9987], ["S", 0.1603, 0.4862, 0.1172], ["Mo", 0.4931, 0.3187, 0.0587], ["S", 0.1607, 0.9854, 0.9994], ["S", 0.161, 0.9872, 0.1178], ["Mo", 0.6581, 0.6513, 0.06], ["S", 0.3271, 0.3199, 0.9992], ["S", 0.3258, 0.3195, 0.1177], ["Mo", 0.8265, 0.9864, 0.0595], ["S", 0.4942, 0.6534, 0.9998], ["S", 0.4913, 0.6522, 0.1184], ["Mo", 0.6607, 0.1529, 0.0594], ["S", 0.3279, 0.8198, 0.9993], ["S", 0.3263, 0.819, 0.1178], ["Mo", 0.827, 0.4859, 0.0588], ["S", 0.4946, 0.1519, 0.0], ["S", 0.493, 0.1524, 0.1183], ["Mo", 0.9937, 0.8188, 0.0592], ["S", 0.6601, 0.4866, 1.0], ["S", 0.6599, 0.4848, 0.1185], ["Mo", 0.9942, 0.3195, 0.0582], ["S", 0.6604, 0.9869, 0.0001], ["S", 0.6599, 0.9864, 0.1187], ["B", 0.0865, 0.145, 0.8557], ["O", 0.9714, 0.2168, 0.3525], ["N", 0.8401, 0.6471, 0.4844], ["N", 0.1566, 0.6785, 0.4466], ["O", 0.8769, 0.3516, 0.4832], ["B", 0.4756, 0.9176, 0.5101], ["B", 0.5088, 0.9291, 0.5945], ["Hf", 0.085, 0.8085, 0.6959], ["B", 0.9109, 0.3389, 0.7642], ["B", 0.9115, 0.2552, 0.468], ["B", 0.7611, 0.2766, 0.685], ["N", 0.6032, 0.0468, 0.5044], ["O", 0.3031, 0.5818, 0.7327], ["B", 0.81, 0.6707, 0.7835], ["N", 0.2272, 0.7069, 0.2834], ["O", 0.3945, 0.5358, 0.2985], ["O", 0.3645, 0.5511, 0.8576], ["B", 0.6871, 0.0306, 0.6605], ["N", 0.1813, 0.2903, 0.6797], ["O", 0.5992, 0.0956, 0.4129], ["Hf", 0.5411, 0.1911, 0.5308], ["O", 0.7355, 0.3794, 0.6625], ["Hf", 0.2648, 0.0376, 0.7962], ["N", 0.8685, 0.7476, 0.8223], ["O", 0.7295, 0.9126, 0.2897], ["B", 0.4231, 0.507, 0.3476], ["O", 0.699, 0.9991, 0.8153], ["O", 0.0444, 0.4313, 0.7803], ["Hf", 0.1276, 0.2524, 0.397], ["O", 0.9491, 0.8578, 0.539], ["O", 0.4803, 0.0396, 0.5939], ["O", 0.9033, 0.7019, 0.6483], ["O", 0.3621, 0.8866, 0.4806], ["O", 0.2025, 0.2611, 0.5619], ["O", 0.311, 0.5797, 0.4528], ["O", 0.409, 0.5728, 0.6557], ["B", 0.7762, 0.4475, 0.3806], ["O", 0.156, 0.0717, 0.8481], ["O", 0.81, 0.1269, 0.4509], ["O", 0.962, 0.5584, 0.5679], ["B", 0.3569, 0.049, 0.3391], ["N", 0.6935, 0.4698, 0.4164], ["O", 0.93, 0.8699, 0.9032], ["Hf", 0.427, 0.0848, 0.6652], ["B", 0.1246, 0.038, 0.335], ["O", 0.2968, 0.3228, 0.4542], ["B", 0.0856, 0.9047, 0.5256], ["O", 0.2421, 0.9191, 0.6522], ["N", 0.8931, 0.3211, 0.7105], ["Hf", 0.4669, 0.3594, 0.4112], ["B", 0.4007, 0.5611, 0.7107], ["O", 0.8977, 0.5023, 0.8396], ["N", 0.7032, 0.8539, 0.8841], ["B", 0.0657, 0.5236, 0.5787], ["Hf", 0.5763, 0.7138, 0.6108], ["B", 0.5708, 0.5694, 0.5289], ["B", 0.7114, 0.5497, 0.4595], ["N", 0.647, 0.1289, 0.6839], ["O", 0.4869, 0.7978, 0.8365], ["Hf", 0.9683, 0.5581, 0.4839], ["O", 0.1852, 0.0423, 0.5299], ["O", 0.4589, 0.8337, 0.5537], ["O", 0.1286, 0.5087, 0.5362], ["N", 0.3916, 0.2548, 0.6767], ["B", 0.1305, 0.5686, 0.2766], ["Hf", 0.1122, 0.4703, 0.6992], ["O", 0.1072, 0.0667, 0.3843], ["B", 0.8511, 0.0657, 0.8149], ["B", 0.9506, 0.7949, 0.8663], ["B", 0.6255, 0.879, 0.847], ["O", 0.4805, 0.517, 0.7346], ["O", 0.923, 0.5005, 0.3943], ["Hf", 0.5837, 0.1165, 0.7752], ["B", 0.096, 0.3499, 0.2404], ["B", 0.7911, 0.3699, 0.8388], ["O", 0.6873, 0.3734, 0.5525], ["O", 0.9138, 0.1182, 0.7701], ["O", 0.0514, 0.2875, 0.4662], ["N", 0.4561, 0.1015, 0.8336], ["Hf", 0.5905, 0.4302, 0.7096], ["B", 0.5206, 0.2215, 0.8674], ["O", 0.5794, 0.5193, 0.4815], ["O", 0.5845, 0.4891, 0.6337], ["N", 0.7174, 0.3664, 0.3371], ["N", 0.7027, 0.6727, 0.5547], ["Hf", 0.255, 0.4341, 0.506], ["O", 0.521, 0.5608, 0.3821], ["O", 0.2454, 0.0554, 0.3158], ["B", 0.8623, 0.7992, 0.6665], ["O", 0.1885, 0.3171, 0.2661], ["N", 0.4395, 0.5297, 0.5547], ["B", 0.2127, 0.595, 0.4276], ["B", 0.2907, 0.3939, 0.2995], ["O", 0.0614, 0.7666, 0.8715], ["Hf", 0.3602, 0.3772, 0.6189], ["B", 0.7219, 0.2691, 0.3112], ["B", 0.3062, 0.8253, 0.306], ["O", 0.7245, 0.1709, 0.2862], ["N", 0.672, 0.3187, 0.8715], ["B", 0.3646, 0.6743, 0.8441], ["N", 0.492, 0.2152, 0.461], ["N", 0.9283, 0.0627, 0.858], ["B", 0.8327, 0.7312, 0.5248], ["O", 0.7291, 0.7694, 0.6588], ["O", 0.0709, 0.6266, 0.722], ["Hf", 0.9848, 0.1044, 0.7032], ["Hf", 0.8735, 0.1111, 0.2911], ["O", 0.1368, 0.8408, 0.7737], ["O", 0.3983, 0.0154, 0.7377], ["O", 0.7979, 0.2797, 0.8003], ["B", 0.8543, 0.9306, 0.8842], ["O", 0.8236, 0.0624, 0.6612], ["Hf", 0.7695, 0.5189, 0.6033], ["N", 0.004, 0.9911, 0.2991], ["B", 0.2617, 0.4198, 0.859], ["O", 0.1236, 0.8094, 0.5088], ["B", 0.2519, 0.1693, 0.5524], ["O", 0.3863, 0.2204, 0.5718], ["O", 0.2132, 0.1451, 0.7447], ["N", 0.9701, 0.9132, 0.695], ["B", 0.222, 0.7967, 0.478], ["N", 0.3101, 0.351, 0.3509], ["N", 0.5848, 0.9061, 0.6325], ["O", 0.7648, 0.5944, 0.7437], ["O", 0.444, 0.262, 0.897], ["O", 0.4333, 0.1574, 0.3759], ["O", 0.0181, 0.4942, 0.3121], ["O", 0.1421, 0.5041, 0.3871], ["O", 0.592, 0.2905, 0.7543], ["O", 0.0984, 0.5066, 0.6268], ["N", 0.968, 0.23, 0.2263], ["O", 0.1292, 0.487, 0.236], ["N", 0.1642, 0.2925, 0.8599], ["N", 0.3884, 0.9451, 0.3303], ["B", 0.026, 0.501, 0.3628], ["O", 0.2425, 0.6724, 0.8386], ["Hf", 0.0738, 0.6343, 0.8033], ["B", 0.2642, 0.2334, 0.7033], ["B", 0.5081, 0.1458, 0.4183], ["B", 0.6697, 0.0883, 0.4552], ["H", 0.0294, 0.9688, 0.2645], ["H", 0.9031, 0.2517, 0.2059], ["H", 0.9169, 0.9018, 0.3113], ["H", 0.6291, 0.868, 0.292], ["H", 0.1047, 0.7849, 0.9048], ["H", 0.6549, 0.7619, 0.9034], ["H", 0.6899, 0.3931, 0.898], ["H", 0.3438, 0.2, 0.8956]]}, "structure_after_r2scan": {"lattice_angstrom": [[11.0, 0.0, 0.0], [-5.5, 9.526, 0.0], [0.0, 0.0, 26.236]], "sites_fractional": [["Mo", 0.1084, 0.561, 0.0586], ["S", 0.7746, 0.2274, 0.9995], ["S", 0.7749, 0.227, 0.1184], ["Mo", 0.2755, 0.8938, 0.0594], ["S", 0.9407, 0.5604, 0.9993], ["S", 0.9423, 0.5607, 0.1187], ["Mo", 0.1078, 0.0605, 0.059], ["S", 0.7731, 0.7256, 0.0001], ["S", 0.7749, 0.7277, 0.1189], ["Mo", 0.2747, 0.3939, 0.0586], ["S", 0.9411, 0.0606, 0.9993], ["S", 0.9413, 0.0606, 0.1185], ["Mo", 0.4412, 0.727, 0.059], ["S", 0.1081, 0.3942, 0.9989], ["S", 0.1088, 0.3947, 0.1176], ["Mo", 0.4412, 0.2269, 0.0592], ["S", 0.1091, 0.8935, 0.0001], ["S", 0.1081, 0.8939, 0.1187], ["Mo", 0.6076, 0.5604, 0.0598], ["S", 0.2743, 0.2265, 0.9995], ["S", 0.2742, 0.2273, 0.1185], ["Mo", 0.7746, 0.8939, 0.059], ["S", 0.4422, 0.5607, 0.9994], ["S", 0.4401, 0.5601, 0.1188], ["Mo", 0.6079, 0.0605, 0.0591], ["S", 0.2753, 0.7278, 0.9992], ["S", 0.2746, 0.7266, 0.1187], ["Mo", 0.7752, 0.3942, 0.0593], ["S", 0.4415, 0.0607, 0.9995], ["S", 0.4417, 0.0605, 0.1188], ["Mo", 0.9411, 0.7268, 0.0592], ["S", 0.6087, 0.3946, 0.0004], ["S", 0.6079, 0.3933, 0.119], ["Mo", 0.9417, 0.2273, 0.0588], ["S", 0.6078, 0.894, 0.9996], ["S", 0.6078, 0.8937, 0.1186], ["B", 0.0957, 0.1551, 0.8539], ["O", 0.9965, 0.2427, 0.3552], ["N", 0.8546, 0.6789, 0.4862], ["N", 0.1781, 0.7171, 0.4499], ["O", 0.8928, 0.3834, 0.4821], ["B", 0.4947, 0.9467, 0.5112], ["B", 0.5233, 0.9514, 0.5947], ["Hf", 0.0955, 0.8307, 0.6976], ["B", 0.9201, 0.358, 0.7659], ["B", 0.9284, 0.288, 0.4666], ["B", 0.7699, 0.3026, 0.685], ["N", 0.6226, 0.0744, 0.5038], ["O", 0.3081, 0.6053, 0.7316], ["B", 0.8237, 0.6868, 0.7859], ["N", 0.2496, 0.7367, 0.2762], ["O", 0.3969, 0.5438, 0.2969], ["O", 0.3696, 0.5616, 0.8476], ["B", 0.6997, 0.0556, 0.6607], ["N", 0.1929, 0.311, 0.6783], ["O", 0.6141, 0.1189, 0.4117], ["Hf", 0.5472, 0.2117, 0.5299], ["O", 0.7455, 0.407, 0.6628], ["Hf", 0.282, 0.0628, 0.7951], ["N", 0.9136, 0.7395, 0.8225], ["O", 0.7433, 0.9467, 0.2954], ["B", 0.4315, 0.5215, 0.3459], ["O", 0.712, 0.0133, 0.8107], ["O", 0.0541, 0.454, 0.7807], ["Hf", 0.14, 0.2575, 0.4014], ["O", 0.9584, 0.8829, 0.5441], ["O", 0.4908, 0.0585, 0.5927], ["O", 0.9105, 0.7209, 0.6511], ["O", 0.3745, 0.9272, 0.4885], ["O", 0.2127, 0.2911, 0.5608], ["O", 0.3308, 0.6158, 0.4532], ["O", 0.415, 0.5955, 0.6549], ["B", 0.7977, 0.482, 0.3813], ["O", 0.1699, 0.0852, 0.8493], ["O", 0.828, 0.1593, 0.4494], ["O", 0.9693, 0.5811, 0.5673], ["B", 0.3715, 0.0702, 0.338], ["N", 0.7141, 0.5015, 0.4177], ["O", 0.9336, 0.8729, 0.9008], ["Hf", 0.437, 0.1064, 0.6634], ["B", 0.1342, 0.0481, 0.3371], ["O", 0.3149, 0.3506, 0.4556], ["B", 0.0928, 0.933, 0.527], ["O", 0.2511, 0.9402, 0.6531], ["N", 0.8986, 0.3449, 0.7122], ["Hf", 0.484, 0.3854, 0.4114], ["B", 0.4022, 0.5783, 0.7094], ["O", 0.9238, 0.5098, 0.851], ["N", 0.7111, 0.8514, 0.8732], ["B", 0.0746, 0.5496, 0.5783], ["Hf", 0.587, 0.7359, 0.6119], ["B", 0.5822, 0.5941, 0.529], ["B", 0.7278, 0.5806, 0.4604], ["N", 0.6584, 0.155, 0.6815], ["O", 0.4973, 0.8082, 0.8265], ["Hf", 0.9826, 0.5901, 0.4821], ["O", 0.1837, 0.0737, 0.5239], ["O", 0.4823, 0.8585, 0.553], ["O", 0.1428, 0.5384, 0.5368], ["N", 0.4037, 0.2763, 0.676], ["B", 0.151, 0.5969, 0.2739], ["Hf", 0.1145, 0.4956, 0.6994], ["O", 0.1181, 0.0729, 0.3874], ["B", 0.8633, 0.0821, 0.8124], ["B", 0.9764, 0.8045, 0.8692], ["B", 0.635, 0.886, 0.8383], ["O", 0.476, 0.5266, 0.7328], ["O", 0.9471, 0.541, 0.3939], ["Hf", 0.5999, 0.1426, 0.7741], ["B", 0.1023, 0.368, 0.2403], ["B", 0.8096, 0.3842, 0.8448], ["O", 0.6898, 0.3931, 0.5537], ["O", 0.9313, 0.1473, 0.7696], ["O", 0.068, 0.319, 0.4658], ["N", 0.4722, 0.1226, 0.8324], ["Hf", 0.5993, 0.453, 0.7091], ["B", 0.5345, 0.2371, 0.8686], ["O", 0.5933, 0.5484, 0.4807], ["O", 0.5941, 0.5156, 0.6338], ["N", 0.7378, 0.4012, 0.3381], ["N", 0.7124, 0.696, 0.5559], ["Hf", 0.2692, 0.4666, 0.5044], ["O", 0.5354, 0.5801, 0.3783], ["O", 0.2556, 0.0719, 0.3162], ["B", 0.8695, 0.818, 0.6692], ["O", 0.1834, 0.326, 0.2698], ["N", 0.4511, 0.5527, 0.5545], ["B", 0.236, 0.6381, 0.4278], ["B", 0.29, 0.4043, 0.3018], ["O", 0.0928, 0.79, 0.8788], ["Hf", 0.3693, 0.3999, 0.6184], ["B", 0.75, 0.3048, 0.3142], ["B", 0.3248, 0.852, 0.3016], ["O", 0.7573, 0.2068, 0.2912], ["N", 0.6851, 0.3343, 0.8745], ["B", 0.3725, 0.6873, 0.836], ["N", 0.5106, 0.241, 0.4594], ["N", 0.9373, 0.0679, 0.8545], ["B", 0.8437, 0.7585, 0.5272], ["O", 0.7376, 0.7915, 0.6607], ["O", 0.0671, 0.6445, 0.7247], ["Hf", 0.9993, 0.1265, 0.7029], ["Hf", 0.8993, 0.1389, 0.293], ["O", 0.1604, 0.8677, 0.7733], ["O", 0.4157, 0.0461, 0.7364], ["O", 0.8102, 0.298, 0.803], ["B", 0.8614, 0.9325, 0.8785], ["O", 0.8368, 0.0872, 0.6626], ["Hf", 0.7787, 0.5448, 0.6018], ["N", 0.0118, 0.0008, 0.3027], ["B", 0.265, 0.4308, 0.8513], ["O", 0.1333, 0.8382, 0.513], ["B", 0.2567, 0.1963, 0.5495], ["O", 0.3877, 0.2357, 0.5701], ["O", 0.2234, 0.1668, 0.7439], ["N", 0.9782, 0.9323, 0.6976], ["B", 0.2364, 0.8308, 0.483], ["N", 0.3155, 0.3669, 0.3532], ["N", 0.5971, 0.9292, 0.6337], ["O", 0.755, 0.6281, 0.746], ["O", 0.4541, 0.2715, 0.899], ["O", 0.4481, 0.182, 0.3744], ["O", 0.0399, 0.5313, 0.3106], ["O", 0.1723, 0.5603, 0.3847], ["O", 0.6129, 0.3199, 0.7543], ["O", 0.1046, 0.5324, 0.6271], ["N", 0.9759, 0.2491, 0.2247], ["O", 0.1435, 0.5064, 0.2352], ["N", 0.1689, 0.3029, 0.8557], ["N", 0.4061, 0.9697, 0.3277], ["B", 0.052, 0.5456, 0.3613], ["O", 0.2547, 0.6937, 0.8361], ["Hf", 0.0773, 0.6536, 0.8066], ["B", 0.2759, 0.255, 0.702], ["B", 0.524, 0.1706, 0.4162], ["B", 0.6868, 0.1171, 0.4543], ["H", 0.0302, 0.9716, 0.2681], ["H", 0.9101, 0.269, 0.204], ["H", 0.922, 0.918, 0.3168], ["H", 0.6444, 0.9141, 0.2982], ["H", 0.1423, 0.8253, 0.9107], ["H", 0.6606, 0.7578, 0.8915], ["H", 0.7011, 0.4048, 0.9024], ["H", 0.3541, 0.2094, 0.8952]]}, "definitions": "The barrier for holes is the channel's valence edge less the insulator's, and that for electrons is the insulator's conduction edge less the channel's. By our own rule, the glass's valence edge passes over one filled level for every 20 anions, which in oxides usually puts it 0.2 to 0.7 eV under the highest, and with nitrogen can put it further. Its conduction edge passes over up to as many empty levels that are spread over fewer than ten atoms.", "run_times": ["r²SCAN and HSE06 on the channel in our DFT code, 2 runs (3 to 12 atoms): 8 to 30 s each on 16 vCPUs (AMD EPYC, Intel Xeon).", "melt, quench and vibrations of the glass with PET-MAD, 6 runs (122 atoms): 2,668 to 2,915 s each on 4 vCPUs (AMD EPYC).", "r²SCAN relaxation of the glass in our DFT code, 6 runs (122 atoms): 206 to 900 s each on 16 vCPUs (AMD EPYC).", "levels of the glass in our DFT code, once with HSE06 and twice with dielectric-dependent PBE0, 6 runs (122 atoms): 377 to 585 s each on 16 vCPUs (AMD EPYC, Intel Xeon).", "melt and quench of the film with PET-MAD, 16 runs (148 atoms): 1,436 to 3,678 s each on 4 vCPUs (AMD EPYC, Intel Xeon).", "relaxation of the sheet on the film with PET-MAD and D3, 16 runs (184 atoms): 449 to 815 s each on 4 vCPUs (AMD EPYC).", "r²SCAN+rVV10 relaxation of the stack in our DFT code, 16 runs (184 atoms): 86 to 371 s each on 16 vCPUs (AMD EPYC, Intel Xeon)."]}